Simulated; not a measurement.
{"formula": "GdVO3", "space_group": "Pnma", "property": "surface energy and band edges", "of": {"face": "(1 2 1)", "termination": "O, with 2 O at 0.10 Å, O at 0.20 Å, O at 0.59 Å and Gd at 0.94 Å beneath it as cut"}, "method": {"name": "r²SCAN+U (U = 1 eV on V) on a slab", "program": "dft"}, "notes": ["The cut breaks 14.1 Gd–O (2.31 to 2.67 Å) and 9.4 V–O (1.98 to 2.09 Å) bonds per nm², for the two new faces together.", "The remaining notes are on the crystal's structure and ground state.", "In our tests on oxides, the gap in r²SCAN with a U missed measured ones by 0.5 eV on average, and was about as often too wide as too narrow.", "r²SCAN+U can choose the wrong magnetic order, or give one to a crystal that really has none."], "caution": "Some of these results are doubtful; see the notes after them.", "structure": {"cell": {"a": 5.702, "b": 7.59, "c": 5.33}, "sites": [["Gd", "4c", 0.0676, 0.25, 0.4821], ["V", "4a", 0, 0, 0], ["O", "4c", 0.4625, 0.25, 0.6054], ["O", "8d", 0.1918, 0.5531, 0.6988]], "relaxed_in": "r²SCAN+U (U = 1 eV on V)", "starting_structure": "a calculated one from the Materials Project", "slab": {"atoms": 120, "thickness_A": 16.3, "surface_cell": {"a": 7.81, "b": 10.89, "gamma": 92.8}}}, "values": {"surface_energy_J_per_m2": null, "ionisation_energy_eV": null, "electron_affinity_eV": null}, "ground_state": {"method": "r²SCAN+U", "program": "dft", "energy_above_hull_meV_per_atom": 0, "magnetic_order": "ferrimagnetic"}, "notes_on_the_results": {"notes": ["The slab, or the cell that it's set against, may not have kept the crystal's state of spins and orbitals. So its figures are unreliable, and none is given as a value.", "In the slab's middle, the orbitals that have a U started from the crystal's own filling. Near its faces they went on from a thinner slab's, which had started from that too. The free atoms were slightly shaken. Some or all of the outer V ions ended in another filling than the crystal's. The outer ions' other fillings weren't searched, and one may lie lower.", "The slab is bare and stoichiometric. A learned potential (PET-OMat, with Tb for Gd) chose its cut and starting positions, from which r²SCAN+U relaxed it, with its middle held."], "on_the_method": {"known_error": "None applies, since it gives no value."}}, "run_times": {"this_property": ["The learned potential PET-OMat, first guess at the structure, which DFT may not use (20 atoms): 8 s on 4 vCPUs (Intel Xeon).", "The learned potential PET-OMat, screening and relaxations of candidate slabs, 4 runs: from 89 s (at most 96 atoms, 1 face) to 4.5 min (at most 200 atoms, 2 faces) on 16 vCPUs, summing to 10 min.", "r²SCAN+U relaxation in a fixed cell, with its SCF unconverged, 2 runs (80 atoms, spin-polarised, cell with vacuum): 30 min (9 k-points) and 55 min (12 k-points) on 16 vCPUs (AMD EPYC).", "r²SCAN+U relaxation in a fixed cell, 3 runs (spin-polarised, cell with vacuum): from 92 min (120 atoms, 9 k-points, 6 steps) to 4.0 h (80 atoms, 9 k-points, 9 steps) on 32 vCPUs (AMD EPYC), summing to 8.8 h.", "r²SCAN+U relaxation in a fixed cell, 5 runs (spin-polarised): from 5.3 min (20 atoms, 144 k-points, 4 steps) to 24 min (40 atoms, 75 k-points, 5 steps) on 16 vCPUs, summing to 74 min.", "r²SCAN+U single point, 10 runs (spin-polarised): from 25 s (20 atoms, 150 k-points) to 24 min (80 atoms, 15 k-points, cell with vacuum) on 16 vCPUs (AMD EPYC), summing to 55 min.", "r²SCAN+U single point, 4 runs (spin-polarised, cell with vacuum): from 9.7 min (80 atoms, 12 k-points) to 3.0 h (60 atoms, 110 k-points) on 32 vCPUs, summing to 5.0 h.", "r²SCAN+U single point with band energies, 2 runs (spin-polarised, cell with vacuum): 11 min (60 atoms, 24 k-points, bands at 29 k-points) and 77 min (120 atoms, 12 k-points, bands at 17 k-points) on 32 vCPUs.", "r²SCAN+U single point with band energies, 2 runs (20 atoms, bands at 1 k-point, spin-polarised): 60 s (36 k-points) and 2.3 min (96 k-points) on 4 vCPUs (Intel Xeon).", "HSE06 single point with band energies (20 atoms, 36 k-points, bands at 5 k-points, spin-polarised): 11 min on 16 vCPUs (Intel Xeon).", "HSE06 single point, with its SCF unconverged (80 atoms, 6 k-points, spin-polarised, cell with vacuum): 21 min on 32 vCPUs (AMD EPYC).", "HSE06 single point, unfinished (80 atoms, 6 k-points, spin-polarised, cell with vacuum): 5.0 h on 32 vCPUs (AMD EPYC).", "HSE06 single point, unfinished (40 atoms, 12 k-points, spin-polarised, cell with vacuum): 20 h on 16 vCPUs (AMD EPYC).", "r²SCAN+U single point, with its SCF unconverged (60 atoms, 30 k-points, spin-polarised, cell with vacuum): 93 min on 16 vCPUs (AMD EPYC).", "r²SCAN+U single point, out of memory (60 atoms, 30 k-points, spin-polarised, cell with vacuum): 13 s on 16 vCPUs (AMD EPYC).", "Together these used 1067 vCPU-hours.", "These runs were for 4 cuts of its faces together."]}}